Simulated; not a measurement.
{"formula": "MgB9N", "space_group": "R-3m", "property": "point defect", "of": {"defect": "S on N's site"}, "method": {"name": "DD-RSH-CAM supercell at one k-point, with the atoms held where r²SCAN left them after a search in PBEsol, and corrected for its size", "program": "VASP 6.6.1, with our DFT code for the band gap and the permittivities, and pydefect 0.10.1 for the correction", "known_error": "Seventeen donors' levels were 0.19 eV from measured ones on average, but the six deeper than 0.1 eV were 0.4 off and the worst 1.7."}, "notes": ["Charges from +1 to −1 were calculated, in a supercell of 88 atoms whose images lie 9.2 Å apart. There, at one mean-value k-point, away from Γ, VASP relaxed eight defect structures with PBEsol, and then, with r²SCAN, the best at each charge that the defect held. A relaxation stops, often at its first step in the second functional, once it is predicted to gain under 4 meV more in the first or 8 meV in the second, and that gain is counted. One that runs out of steps may have up to 50 meV left. The size correction (after Kumagai and Oba) uses a static permittivity of 9.3 to 17.5 by axis.", "A DX centre isn't ruled out, since the search has missed that deep state of charge −1 in other such donors. Only the nearest neighbours are listed, so longer bonds may be left out.", "A shallow level's depth isn't the hybrid's own, since the model takes its mass and permittivity from the study in r²SCAN.", "The remaining notes are on the crystal's structure and ground state.", "The gap in r²SCAN is typically 20 to 30% too narrow, by our tests."], "values": {"host_band_gap_eV": 2.59, "stable_charges": [1, 0], "transition_levels": [{"charges": "+1/0", "above_valence_band_eV": 2.56, "below_conduction_band_eV": 0.03, "kind": "shallow donor"}]}, "structure": {"cell": {"a": 5.478, "c": 19.987}, "sites": [["Mg", "6c", 0, 0, 0.1959], ["B", "18h", 0.1059, 0.8941, 0.5362], ["B", "18h", 0.1078, 0.8922, 0.0676], ["B", "18h", 0.1562, 0.8438, 0.6827], ["N", "6c", 0, 0, 0.3004]], "relaxed_in": "r²SCAN", "starting_structure": "a measured one from the Crystallography Open Database"}, "ground_state": {"method": "r²SCAN", "program": "our DFT code", "energy_above_hull_meV_per_atom": 0, "magnetic_order": "none"}, "notes_on_the_results": {"notes": ["VASP then ran DD-RSH-CAM on two of the defect's structures and on the perfect cell, with the atoms held. Those are the states that were stable in r²SCAN or might become so, and the hybrid hasn't tested any other charge. The valence-band top is the perfect cell's highest level, moved by r²SCAN's step from its k-point to the true top, and the gap of 2.6 eV is DD-RSH-CAM's by our DFT code. DD-RSH-CAM's share of exact exchange falls from 100% at short range to 14% at long range, which is the inverse of the crystal's electronic permittivity, and is half way between at 0.3 Å.", "As the Fermi level rises through the gap, the defect's charge goes from +1 to 0. (+1/0) is shallow: no deeper state of its electron was found, and a hydrogen-like model with a calculated band mass of 0.43 free-electron masses binds it by roughly 0.029 eV. No negative state was found to be stable in the gap.", "Counting from the valence-band top, the study from r²SCAN's energies, in HSE06's gap of 2.4 eV, has (+1/0) shallow, about 0.029 eV from the conduction-band bottom by a hydrogen-like model.", "At a charge of +1, it has 3 B at 1.78 Å, where N had 3 B at 1.52 Å."]}, "run_times": {"this_property": ["Our DFT code, r²SCAN DFPT permittivity and Born charges with their ground state (22 atoms, 108 k-points, 108-point k-mesh for the density and further k-points of its own for the field's response): 44 s on 4 vCPUs (Intel Xeon 6975P-C).", "Our DFT code, RPA@r²SCAN dielectric matrix at one q-point with its ground state (22 atoms, 4 k-points, 722 empty bands, 150 eV screening cutoff): 20 s on 16 vCPUs (AMD EPYC).", "Our DFT code, DD-RSH-CAM single point (22 atoms, 108 k-points): 33 s on 16 vCPUs (Intel Xeon).", "Our DFT code, DD-RSH-CAM's screened stand-in single point with band energies (22 atoms, 108 k-points, bands at 3 k-points): 42 s on 16 vCPUs (AMD EPYC).", "Our DFT code, r²SCAN single point (22 atoms, 108 k-points): 7 s on 4 vCPUs (Intel Xeon 6975P-C).", "Our DFT code, HSE06 single point with band energies (22 atoms, 108 k-points, bands at 3 k-points): 1.8 min on 16 vCPUs (Intel Xeon).", "Our DFT code, r²SCAN single point with band energies (22 atoms, 128 k-points, bands at 4 k-points): 5 s on 4 vCPUs (Intel Xeon 6975P-C).", "Our DFT code, r²SCAN DFPT Γ-point phonons, permittivity and Born charges with their ground state (22 atoms, 108 k-points, 108-point k-mesh for the density and further k-points of its own for the field's response): 21 s on 16 vCPUs (AMD EPYC).", "pydefect, finite-size charge corrections, 8 runs: 2 to 3 s each on 4 vCPUs (AMD EPYC), summing to 17 s.", "Its runs, timed or not, include those on the perfect crystal, and the semilocal search for the defect's structures."]}}